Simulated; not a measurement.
{"material": "amorphous B₀.₅Si₀.₅O₀.₃₉N₀.₉₁ on InGaAs₂", "family": "amorphous insulators on silicon, germanium and other cubic channels", "design": {"channel": "InGaAs2", "host": "Si", "guest": "B", "share": 0.5, "nitrogen": 0.7}, "what": "one periodic stack of amorphous B₀.₅Si₀.₅O₀.₃₉N₀.₉₁ and InGaAs₂(001), with two interfaces", "formula": "Ga24In24As40B42N82O36Si42", "method": "A stack is periodic, with two abrupt interfaces on InGaAs₂(001), and has no native oxide, interlayer, hydrogen or fixed charge. Both of the channel's faces end in Ga and In. The insulator has just enough extra anions to take the electrons of the faces' cut bonds. The channel is an unstrained, ordered cell of eight atoms, and not a random alloy. The insulator was melted and quenched between the faces by the learned potential PET-MAD, with every mass set to 25 u, under restraints that keep the channel whole, its back bonds free of anions, the anions apart and the film unpolarised. Then r²SCAN relaxed it for up to about eight steps at one k-point, with the channel's inner planes held, and lined up the two sides by the potentials at their atoms. The insulator's edges are medians over 4 cells of the glass alone, which PET-MAD quenched and r²SCAN relaxed. They are from PBE0 with 1/ε∞ of exact exchange, in one snapshot of PET-MAD's zero-point and 300 K vibrations. The channel's edges are HSE06's at r²SCAN's lattice, with the valence edge raised as spin–orbit coupling raises r²SCAN's. The code is our DFT code, but for the channel's lattice and spin–orbit shift and the glass's ε∞, which are VASP's.", "check_against_measurements": {"summary": "This method failed its check, against internal photoemission from one group on 12 channels and photoemission from seven groups on silicon. Between channels, a change in the insulator's conduction edge over the channel's valence edge was 0.68 eV off (root mean square), where 0.5 was allowed and predicting no change gives 0.70. A change of insulator was 0.69 eV off for electrons, against 0.64, and 0.87 for holes, against 0.92. Without silica, both were about twice as far off as predicting no change. Against internal photoemission, the conduction edges of insulators other than silica lay 0.5 eV too low on silicon, on average, and 0.5 eV too high on germanium. Barriers for holes were 0.7 eV too high on average, and Al₂O₃'s and HfO₂'s on silicon 0.9 to 2.3 eV too high. Nine of the alloy channels weren't compared, SiGe among them. The channel's gap, which the barrier for electrons subtracts, is unchecked, as are the density, the permittivity and the bonds.", "properties": {}}, "caveats": ["The potential feels no long-range field, and it sets where the ions near the interface end up, and so the interface's dipole. Melting eight pairs again in r²SCAN moved their mean barriers by up to 0.7 eV, and the standard errors leave that out.", "A stack has a gap if r²SCAN gives it over 0.3 eV at its one k-point. The others are averaged in, and the mean is unsound if they are the majority.", "By our own rule, a cell is partly crystallised if its cations' strongest Bragg peak is over half a perfect crystal's. Glassy ones have 0.15 to 0.4 of it, and some lie between.", "The hybrid's gaps of these glasses can miss those of real films by about 2 eV either way. Silica's is 9.9 eV against a measured 8.9 (Afanas'ev and Stesmans, 2000)."], "this_stack": {"electron_barrier_ev": null, "hole_barrier_ev": null, "r2scan_gap_at_one_k_point_ev": 0.012}, "mean_of_all_stacks": {"electron_barrier_ev": null, "hole_barrier_ev": null, "percent_with_a_gap": 20.0}, "partly_crystallised": false, "strongest_bragg_peak_of_the_cations": 0.1, "mean_atom_of_the_channel_faces": {"bonds_to_insulator_anions": 1.875, "bonds_to_insulator_cations": 0.188, "bonds_along_the_face": 0.125, "share_with_under_four_bonds": 0.125}, "largest_force_left_ev_angstrom": 0.16, "quench_ps": 13.8, "structure_from_learned_potential": {"lattice_angstrom": [[11.782, 0.0, 0.0], [0.0, 11.782, 0.0], [0.0, 0.0, 33.338]], "sites_fractional": [["Ga", 0.0167, 0.0215, 0.4309], ["In", 0.261, 0.2776, 0.4511], ["Ga", 0.0518, 0.5206, 0.4447], ["In", 0.2508, 0.7284, 0.4338], ["Ga", 0.4953, 0.0068, 0.436], ["In", 0.7196, 0.2258, 0.4299], ["Ga", 0.5579, 0.4968, 0.4455], ["In", 0.7306, 0.7252, 0.4248], ["As", 0.1284, 0.3791, 0.3975], ["As", 0.3772, 0.1409, 0.4011], ["As", 0.1237, 0.8762, 0.397], ["As", 0.4093, 0.619, 0.3991], ["As", 0.6176, 0.3791, 0.39], ["As", 0.888, 0.1325, 0.3906], ["As", 0.6084, 0.8788, 0.3922], ["As", 0.9101, 0.6289, 0.3987], ["Ga", 0.0088, 0.2597, 0.3515], ["In", 0.2559, 0.0081, 0.3529], ["Ga", 0.003, 0.7532, 0.3511], ["In", 0.2593, 0.5065, 0.3537], ["Ga", 0.4956, 0.2508, 0.3514], ["In", 0.7516, 0.0003, 0.3507], ["Ga", 0.4991, 0.7475, 0.351], ["In", 0.7642, 0.5085, 0.3525], ["As", 0.1151, 0.125, 0.3092], ["As", 0.385, 0.375, 0.3092], ["As", 0.1151, 0.625, 0.3092], ["As", 0.385, 0.875, 0.3092], ["As", 0.6151, 0.125, 0.3092], ["As", 0.885, 0.375, 0.3092], ["As", 0.6151, 0.625, 0.3092], ["As", 0.885, 0.875, 0.3092], ["Ga", 0.0, 0.0, 0.265], ["In", 0.25, 0.25, 0.265], ["Ga", 0.0, 0.5, 0.265], ["In", 0.25, 0.75, 0.265], ["Ga", 0.5, 0.0, 0.265], ["In", 0.75, 0.25, 0.265], ["Ga", 0.5, 0.5, 0.265], ["In", 0.75, 0.75, 0.265], ["As", 0.1151, 0.375, 0.2209], ["As", 0.385, 0.125, 0.2209], ["As", 0.1151, 0.875, 0.2209], ["As", 0.385, 0.625, 0.2209], ["As", 0.6151, 0.375, 0.2209], ["As", 0.885, 0.125, 0.2209], ["As", 0.6151, 0.875, 0.2209], ["As", 0.885, 0.625, 0.2209], ["Ga", 0.0, 0.25, 0.1767], ["In", 0.25, 0.0, 0.1767], ["Ga", 0.0, 0.75, 0.1767], ["In", 0.25, 0.5, 0.1767], ["Ga", 0.5, 0.25, 0.1767], ["In", 0.75, 0.0, 0.1767], ["Ga", 0.5, 0.75, 0.1767], ["In", 0.75, 0.5, 0.1767], ["As", 0.1151, 0.125, 0.1325], ["As", 0.385, 0.375, 0.1325], ["As", 0.1151, 0.625, 0.1325], ["As", 0.385, 0.875, 0.1325], ["As", 0.6151, 0.125, 0.1325], ["As", 0.885, 0.375, 0.1325], ["As", 0.6151, 0.625, 0.1325], ["As", 0.885, 0.875, 0.1325], ["Ga", 0.9937, 0.9996, 0.087], ["In", 0.2591, 0.2398, 0.0889], ["Ga", 0.0037, 0.4929, 0.0892], ["In", 0.2561, 0.7452, 0.088], ["Ga", 0.498, 0.0042, 0.0875], ["In", 0.7514, 0.2441, 0.0854], ["Ga", 0.4967, 0.5028, 0.0874], ["In", 0.7594, 0.7439, 0.0899], ["As", 0.1272, 0.3714, 0.0493], ["As", 0.3827, 0.1254, 0.0371], ["As", 0.1157, 0.8753, 0.0442], ["As", 0.3789, 0.6178, 0.043], ["As", 0.6053, 0.3683, 0.0435], ["As", 0.8794, 0.115, 0.0376], ["As", 0.6349, 0.8878, 0.0505], ["As", 0.878, 0.6054, 0.0435], ["Ga", 0.0205, 0.2451, 0.0074], ["In", 0.2305, 0.0093, 0.9946], ["Ga", 0.0304, 0.7089, 0.0117], ["In", 0.2585, 0.4406, 0.9884], ["Ga", 0.4454, 0.3099, 0.9973], ["In", 0.7159, 0.0121, 0.9891], ["Ga", 0.5347, 0.7326, 0.0162], ["In", 0.7197, 0.5029, 0.9973], ["N", 0.6524, 0.6108, 0.4626], ["N", 0.268, 0.046, 0.7456], ["Si", 0.0377, 0.4167, 0.666], ["Si", 0.4443, 0.6406, 0.8344], ["N", 0.0703, 0.7137, 0.6044], ["N", 0.1333, 0.0299, 0.9119], ["N", 0.8914, 0.285, 0.5239], ["O", 0.795, 0.4329, 0.9432], ["Si", 0.4679, 0.801, 0.5963], ["Si", 0.3964, 0.6842, 0.743], ["O", 0.2854, 0.5994, 0.7368], ["N", 0.1638, 0.6674, 0.6668], ["N", 0.3903, 0.6906, 0.9262], ["N", 0.9821, 0.6925, 0.5334], ["Si", 0.4499, 0.9154, 0.8619], ["O", 0.9427, 0.3385, 0.9744], ["N", 0.5491, 0.0025, 0.6537], ["N", 0.7981, 0.5268, 0.8774], ["N", 0.7038, 0.091, 0.7072], ["N", 0.8755, 0.7877, 0.7246], ["B", 0.717, 0.5452, 0.7444], ["N", 0.2194, 0.2702, 0.7303], ["B", 0.8667, 0.8146, 0.6829], ["N", 0.128, 0.8383, 0.7328], ["N", 0.9087, 0.0592, 0.9054], ["Si", 0.2856, 0.2117, 0.6137], ["B", 0.0597, 0.1885, 0.4874], ["B", 0.0199, 0.9963, 0.9088], ["O", 0.8764, 0.0336, 0.7395], ["N", 0.8069, 0.1072, 0.4846], ["N", 0.208, 0.8705, 0.7999], ["N", 0.5339, 0.4129, 0.4945], ["O", 0.6937, 0.7191, 0.8315], ["N", 0.056, 0.2886, 0.8161], ["N", 0.821, 0.2972, 0.8851], ["B", 0.5512, 0.3847, 0.9181], ["O", 0.9067, 0.8726, 0.4984], ["N", 0.9905, 0.2927, 0.6411], ["O", 0.98, 0.9244, 0.7869], ["N", 0.9964, 0.5388, 0.6379], ["B", 0.7084, 0.2632, 0.8762], ["N", 0.7939, 0.2967, 0.6039], ["N", 0.7014, 0.2826, 0.4899], ["N", 0.645, 0.3597, 0.8931], ["B", 0.9148, 0.4083, 0.9449], ["B", 0.8667, 0.311, 0.639], ["O", 0.6131, 0.4468, 0.612], ["B", 0.1039, 0.3948, 0.8009], ["Si", 0.3988, 0.2378, 0.8977], ["N", 0.7133, 0.6644, 0.7569], ["B", 0.7972, 0.7303, 0.742], ["N", 0.9838, 0.4636, 0.9147], ["N", 0.7941, 0.3642, 0.6695], ["B", 0.9255, 0.5335, 0.8846], ["O", 0.9929, 0.2668, 0.4641], ["Si", 0.4167, 0.8377, 0.9389], ["B", 0.1246, 0.6153, 0.9553], ["Si", 0.5493, 0.5409, 0.6968], ["N", 0.1534, 0.4053, 0.8681], ["N", 0.04, 0.1229, 0.769], ["O", 0.407, 0.6878, 0.5785], ["Si", 0.8847, 0.9813, 0.5972], ["B", 0.0863, 0.3053, 0.8575], ["N", 0.1885, 0.5517, 0.9254], ["B", 0.6466, 0.3773, 0.5091], ["Si", 0.5382, 0.9164, 0.5173], ["N", 0.979, 0.8109, 0.6651], ["Si", 0.2785, 0.6338, 0.8962], ["B", 0.0032, 0.7897, 0.9301], ["O", 0.3816, 0.876, 0.6226], ["N", 0.0411, 0.7053, 0.9516], ["Si", 0.2483, 0.5365, 0.5065], ["O", 0.269, 0.2975, 0.5754], ["B", 0.7637, 0.0681, 0.7417], ["N", 0.5868, 0.619, 0.5492], ["B", 0.4597, 0.6242, 0.5499], ["N", 0.4059, 0.7839, 0.8416], ["Si", 0.9095, 0.0155, 0.5059], ["O", 0.5581, 0.5758, 0.8527], ["O", 0.6177, 0.4911, 0.7354], ["N", 0.5824, 0.6067, 0.9855], ["Si", 0.6269, 0.8345, 0.9291], ["O", 0.5847, 0.798, 0.4985], ["N", 0.9696, 0.396, 0.7104], ["N", 0.5805, 0.2488, 0.651], ["N", 0.5098, 0.1431, 0.8933], ["Si", 0.266, 0.8338, 0.8439], ["Si", 0.1827, 0.5702, 0.7049], ["O", 0.5098, 0.4903, 0.9247], ["O", 0.7839, 0.7164, 0.5138], ["B", 0.0819, 0.6921, 0.8518], ["N", 0.5303, 0.8272, 0.9706], ["Si", 0.589, 0.1234, 0.683], ["N", 0.1694, 0.1276, 0.6209], ["N", 0.655, 0.0057, 0.5243], ["N", 0.3321, 0.5597, 0.8535], ["N", 0.149, 0.4828, 0.5395], ["B", 0.0059, 0.7513, 0.5704], ["O", 0.122, 0.1596, 0.9739], ["N", 0.466, 0.1803, 0.7069], ["B", 0.9521, 0.3465, 0.4922], ["B", 0.8475, 0.4087, 0.7053], ["N", 0.8214, 0.493, 0.7363], ["Si", 0.4566, 0.2942, 0.6748], ["Si", 0.6503, 0.6792, 0.5071], ["Si", 0.0059, 0.5355, 0.534], ["N", 0.7108, 0.4286, 0.542], ["N", 0.2973, 0.9208, 0.9444], ["O", 0.361, 0.8179, 0.7394], ["B", 0.2005, 0.074, 0.6599], ["B", 0.691, 0.0635, 0.4886], ["Si", 0.9119, 0.1862, 0.878], ["Si", 0.4088, 0.0052, 0.6372], ["Si", 0.2821, 0.4227, 0.8448], ["N", 0.9591, 0.8598, 0.5893], ["N", 0.7597, 0.8165, 0.6602], ["O", 0.6224, 0.1385, 0.9601], ["N", 0.9606, 0.8825, 0.9134], ["O", 0.6272, 0.0787, 0.4542], ["B", 0.7367, 0.0077, 0.5582], ["O", 0.6489, 0.5956, 0.6689], ["N", 0.8575, 0.0387, 0.5517], ["O", 0.4719, 0.6517, 0.7041], ["Si", 0.2112, 0.3422, 0.5342], ["O", 0.4833, 0.8911, 0.5596], ["B", 0.8972, 0.5451, 0.6075], ["N", 0.0251, 0.4897, 0.7911], ["Si", 0.1527, 0.136, 0.7348], ["N", 0.5943, 0.78, 0.6189], ["N", 0.7464, 0.9172, 0.9337], ["N", 0.7161, 0.0721, 0.7842], ["N", 0.6398, 0.6944, 0.9119], ["B", 0.2767, 0.3036, 0.7692], ["Si", 0.8331, 0.3662, 0.5606], ["B", 0.9936, 0.1887, 0.8018], ["B", 0.768, 0.1273, 0.8189], ["B", 0.0832, 0.6298, 0.6356], ["Si", 0.0692, 0.7448, 0.6999], ["N", 0.1775, 0.4365, 0.6825], ["N", 0.5136, 0.894, 0.9047], ["N", 0.486, 0.2892, 0.9387], ["O", 0.3896, 0.118, 0.6077], ["Si", 0.6801, 0.3406, 0.6347], ["N", 0.0005, 0.6005, 0.8588], ["O", 0.1414, 0.5922, 0.9949], ["Si", 0.3949, 0.1245, 0.7474], ["N", 0.0513, 0.7084, 0.8083], ["N", 0.0485, 0.2268, 0.8873], ["Si", 0.9698, 0.5084, 0.7439], ["Si", 0.1451, 0.1957, 0.9255], ["Si", 0.0403, 0.1551, 0.6443], ["N", 0.1796, 0.6024, 0.4684], ["O", 0.6133, 0.8598, 0.7774], ["B", 0.8011, 0.2237, 0.5019], ["B", 0.5795, 0.1015, 0.86], ["B", 0.9627, 0.0219, 0.7652], ["O", 0.2995, 0.0197, 0.6678], ["B", 0.2453, 0.9687, 0.909], ["N", 0.7353, 0.9723, 0.5999], ["Si", 0.6564, 0.9068, 0.6369], ["B", 0.8521, 0.9518, 0.9168], ["O", 0.2822, 0.1866, 0.914], ["Si", 0.6836, 0.6253, 0.8688], ["Si", 0.6715, 0.5277, 0.577], ["N", 0.9223, 0.4783, 0.5709], ["N", 0.3141, 0.3965, 0.4981], ["N", 0.315, 0.2868, 0.658], ["Si", 0.0784, 0.828, 0.7822], ["O", 0.1562, 0.3479, 0.9386], ["N", 0.3064, 0.9525, 0.8705], ["O", 0.4861, 0.0316, 0.762], ["N", 0.5412, 0.006, 0.8365], ["B", 0.0145, 0.5918, 0.8156], ["B", 0.0076, 0.8049, 0.6238], ["N", 0.7819, 0.6011, 0.6064], ["N", 0.9689, 0.4666, 0.4894], ["N", 0.0498, 0.6151, 0.725], ["N", 0.3905, 0.5653, 0.5209], ["Si", 0.2538, 0.8995, 0.7516], ["N", 0.2349, 0.3913, 0.7957], ["N", 0.1855, 0.7343, 0.8709], ["N", 0.4855, 0.657, 0.7841], ["N", 0.8902, 0.1548, 0.8254], ["B", 0.764, 0.4143, 0.8994], ["B", 0.1186, 0.4405, 0.9115], ["Si", 0.6183, 0.7276, 0.7896], ["B", 0.4261, 0.4516, 0.5064], ["Si", 0.5287, 0.6233, 0.9384], ["B", 0.5532, 0.1785, 0.9327], ["O", 0.4734, 0.4321, 0.6834], ["O", 0.9426, 0.0673, 0.629], ["N", 0.1083, 0.1017, 0.6872], ["O", 0.3764, 0.3298, 0.8623], ["O", 0.3681, 0.2345, 0.7781], ["B", 0.8896, 0.7624, 0.5144], ["N", 0.685, 0.1609, 0.8519], ["Si", 0.7001, 0.6937, 0.6396], ["N", 0.1596, 0.2357, 0.505], ["B", 0.2377, 0.3293, 0.6909], ["Si", 0.5935, 0.9938, 0.7891], ["N", 0.0339, 0.065, 0.485], ["O", 0.4461, 0.9614, 0.485]]}, "structure_after_r2scan": {"lattice_angstrom": [[11.782, 0.0, 0.0], [0.0, 11.782, 0.0], [0.0, 0.0, 33.338]], "sites_fractional": [["Ga", 0.0123, 0.0171, 0.4336], ["In", 0.2612, 0.2721, 0.4539], ["Ga", 0.0492, 0.5166, 0.4479], ["In", 0.2493, 0.7244, 0.4358], ["Ga", 0.4977, 0.0029, 0.4368], ["In", 0.7196, 0.2239, 0.4318], ["Ga", 0.5591, 0.4915, 0.4471], ["In", 0.7324, 0.7233, 0.4285], ["As", 0.1279, 0.3756, 0.3999], ["As", 0.3792, 0.1397, 0.4022], ["As", 0.1215, 0.8733, 0.3987], ["As", 0.409, 0.6175, 0.4002], ["As", 0.6183, 0.376, 0.3906], ["As", 0.8879, 0.1324, 0.392], ["As", 0.6097, 0.8739, 0.3932], ["As", 0.9113, 0.6285, 0.4004], ["Ga", 0.0092, 0.259, 0.3524], ["In", 0.2545, 0.0066, 0.3542], ["Ga", 0.0025, 0.7528, 0.3516], ["In", 0.2576, 0.5043, 0.3551], ["Ga", 0.4957, 0.25, 0.3518], ["In", 0.7515, 0.9993, 0.3519], ["Ga", 0.4977, 0.746, 0.3515], ["In", 0.7644, 0.5086, 0.3536], ["As", 0.1151, 0.125, 0.3092], ["As", 0.385, 0.375, 0.3092], ["As", 0.1151, 0.625, 0.3092], ["As", 0.385, 0.875, 0.3092], ["As", 0.6151, 0.125, 0.3092], ["As", 0.885, 0.375, 0.3092], ["As", 0.6151, 0.625, 0.3092], ["As", 0.885, 0.875, 0.3092], ["Ga", 0.0, 0.0, 0.265], ["In", 0.25, 0.25, 0.265], ["Ga", 0.0, 0.5, 0.265], ["In", 0.25, 0.75, 0.265], ["Ga", 0.5, 0.0, 0.265], ["In", 0.75, 0.25, 0.265], ["Ga", 0.5, 0.5, 0.265], ["In", 0.75, 0.75, 0.265], ["As", 0.1151, 0.375, 0.2209], ["As", 0.385, 0.125, 0.2209], ["As", 0.1151, 0.875, 0.2209], ["As", 0.385, 0.625, 0.2209], ["As", 0.6151, 0.375, 0.2209], ["As", 0.885, 0.125, 0.2209], ["As", 0.6151, 0.875, 0.2209], ["As", 0.885, 0.625, 0.2209], ["Ga", 0.0, 0.25, 0.1767], ["In", 0.25, 0.0, 0.1767], ["Ga", 0.0, 0.75, 0.1767], ["In", 0.25, 0.5, 0.1767], ["Ga", 0.5, 0.25, 0.1767], ["In", 0.75, 0.0, 0.1767], ["Ga", 0.5, 0.75, 0.1767], ["In", 0.75, 0.5, 0.1767], ["As", 0.1151, 0.125, 0.1325], ["As", 0.385, 0.375, 0.1325], ["As", 0.1151, 0.625, 0.1325], ["As", 0.385, 0.875, 0.1325], ["As", 0.6151, 0.125, 0.1325], ["As", 0.885, 0.375, 0.1325], ["As", 0.6151, 0.625, 0.1325], ["As", 0.885, 0.875, 0.1325], ["Ga", 0.9895, 0.0032, 0.0875], ["In", 0.2566, 0.2426, 0.0891], ["Ga", 0.9994, 0.4974, 0.0892], ["In", 0.2504, 0.7495, 0.0877], ["Ga", 0.4964, 0.0058, 0.0881], ["In", 0.7499, 0.2461, 0.0855], ["Ga", 0.4953, 0.5025, 0.0878], ["In", 0.7564, 0.7468, 0.0901], ["As", 0.1234, 0.3755, 0.0505], ["As", 0.378, 0.1257, 0.0379], ["As", 0.1094, 0.8798, 0.0456], ["As", 0.3745, 0.6164, 0.0442], ["As", 0.5972, 0.3668, 0.0443], ["As", 0.8742, 0.116, 0.0382], ["As", 0.6338, 0.8936, 0.0514], ["As", 0.8701, 0.6069, 0.0443], ["Ga", 0.012, 0.2516, 0.009], ["In", 0.2188, 0.0159, 0.996], ["Ga", 0.0201, 0.7161, 0.0142], ["In", 0.2468, 0.4465, 0.9874], ["Ga", 0.4351, 0.3072, 0.9995], ["In", 0.7058, 0.0212, 0.9896], ["Ga", 0.5262, 0.7414, 0.0196], ["In", 0.7088, 0.506, 0.9991], ["N", 0.6537, 0.6042, 0.4645], ["N", 0.256, 0.0445, 0.7491], ["Si", 0.027, 0.4128, 0.6702], ["Si", 0.4291, 0.6418, 0.8377], ["N", 0.0604, 0.7078, 0.608], ["N", 0.1176, 0.0336, 0.9146], ["N", 0.8896, 0.2809, 0.5271], ["O", 0.7792, 0.4339, 0.9461], ["Si", 0.4603, 0.7993, 0.5971], ["Si", 0.3841, 0.6831, 0.7463], ["O", 0.2734, 0.5981, 0.741], ["N", 0.1542, 0.6635, 0.6704], ["N", 0.375, 0.6925, 0.93], ["N", 0.9782, 0.6889, 0.5364], ["Si", 0.4343, 0.9172, 0.8642], ["O", 0.9251, 0.3506, 0.9811], ["N", 0.5391, 0.9996, 0.6567], ["N", 0.782, 0.5298, 0.8811], ["N", 0.6879, 0.0919, 0.7118], ["N", 0.8592, 0.7929, 0.7285], ["B", 0.7038, 0.547, 0.747], ["N", 0.209, 0.2678, 0.7336], ["B", 0.8548, 0.8131, 0.6864], ["N", 0.1157, 0.8377, 0.7357], ["N", 0.8927, 0.0631, 0.909], ["Si", 0.2754, 0.2085, 0.6169], ["B", 0.0554, 0.1865, 0.4894], ["B", 0.0042, 0.0002, 0.9113], ["O", 0.8645, 0.0393, 0.7421], ["N", 0.8063, 0.1024, 0.4872], ["N", 0.1934, 0.8699, 0.8028], ["N", 0.5322, 0.4076, 0.4961], ["O", 0.6759, 0.7219, 0.8355], ["N", 0.0395, 0.2919, 0.8193], ["N", 0.805, 0.3001, 0.8879], ["B", 0.5355, 0.3877, 0.9211], ["O", 0.9073, 0.8692, 0.5004], ["N", 0.9806, 0.2884, 0.6455], ["O", 0.9665, 0.9271, 0.7897], ["N", 0.987, 0.5345, 0.6419], ["B", 0.6922, 0.2661, 0.8785], ["N", 0.7866, 0.2939, 0.6072], ["N", 0.7034, 0.2811, 0.491], ["N", 0.6286, 0.3622, 0.8963], ["B", 0.8992, 0.4129, 0.9489], ["B", 0.8574, 0.3073, 0.6427], ["O", 0.6045, 0.4436, 0.6141], ["B", 0.0889, 0.3956, 0.8028], ["Si", 0.3838, 0.24, 0.8997], ["N", 0.6997, 0.6648, 0.7607], ["B", 0.7814, 0.734, 0.7457], ["N", 0.9685, 0.4663, 0.9186], ["N", 0.7837, 0.362, 0.6728], ["B", 0.91, 0.535, 0.8879], ["O", 0.9877, 0.2644, 0.4667], ["Si", 0.4008, 0.8404, 0.9414], ["B", 0.1123, 0.6202, 0.9589], ["Si", 0.5369, 0.5407, 0.6994], ["N", 0.1375, 0.4079, 0.8719], ["N", 0.0283, 0.1245, 0.7725], ["O", 0.4025, 0.684, 0.5796], ["Si", 0.8764, 0.9766, 0.6003], ["B", 0.0698, 0.3089, 0.8607], ["N", 0.1753, 0.5523, 0.9297], ["B", 0.6459, 0.3738, 0.5111], ["Si", 0.5361, 0.9116, 0.5181], ["N", 0.9665, 0.8043, 0.6686], ["Si", 0.2631, 0.6367, 0.899], ["B", 0.9919, 0.7927, 0.9316], ["O", 0.3725, 0.8737, 0.6232], ["N", 0.0305, 0.7114, 0.9546], ["Si", 0.2463, 0.5326, 0.5087], ["O", 0.2613, 0.2933, 0.5782], ["B", 0.7518, 0.0684, 0.7455], ["N", 0.5838, 0.6149, 0.5509], ["B", 0.4572, 0.6215, 0.5512], ["N", 0.3892, 0.7838, 0.8456], ["Si", 0.9085, 0.0115, 0.5088], ["O", 0.5411, 0.5783, 0.8579], ["O", 0.6048, 0.4924, 0.7382], ["N", 0.5727, 0.6142, 0.9891], ["Si", 0.6115, 0.8386, 0.9318], ["O", 0.5797, 0.7913, 0.4996], ["N", 0.9576, 0.3947, 0.7146], ["N", 0.5701, 0.2484, 0.6543], ["N", 0.4956, 0.1465, 0.8954], ["Si", 0.2494, 0.8347, 0.8471], ["Si", 0.1723, 0.5674, 0.7087], ["O", 0.4963, 0.4928, 0.9306], ["O", 0.7813, 0.7156, 0.5144], ["B", 0.0653, 0.6938, 0.8549], ["N", 0.5148, 0.832, 0.9735], ["Si", 0.5752, 0.1225, 0.6855], ["N", 0.1592, 0.1254, 0.6245], ["N", 0.6535, 0.9992, 0.5253], ["N", 0.3161, 0.5615, 0.8569], ["N", 0.1464, 0.4798, 0.5417], ["B", 0.999, 0.7473, 0.5737], ["O", 0.1116, 0.1618, 0.9768], ["N", 0.454, 0.1805, 0.7099], ["B", 0.9479, 0.3437, 0.4951], ["B", 0.8357, 0.4084, 0.7086], ["N", 0.8086, 0.4959, 0.7387], ["Si", 0.4452, 0.294, 0.6773], ["Si", 0.6482, 0.674, 0.5088], ["Si", 0.0024, 0.5319, 0.5371], ["N", 0.7069, 0.4234, 0.5449], ["N", 0.2817, 0.924, 0.9471], ["O", 0.3485, 0.8166, 0.7433], ["B", 0.1906, 0.0695, 0.6632], ["B", 0.6913, 0.0579, 0.4898], ["Si", 0.8958, 0.1891, 0.8808], ["Si", 0.3985, 0.001, 0.6397], ["Si", 0.2647, 0.4247, 0.8477], ["N", 0.9499, 0.8543, 0.5928], ["N", 0.7486, 0.814, 0.663], ["O", 0.6068, 0.1454, 0.963], ["N", 0.9466, 0.8852, 0.9151], ["O", 0.6295, 0.0742, 0.4548], ["B", 0.7324, 0.0028, 0.56], ["O", 0.6352, 0.5948, 0.6709], ["N", 0.8544, 0.0331, 0.5546], ["O", 0.4597, 0.6512, 0.7075], ["Si", 0.2072, 0.3389, 0.5365], ["O", 0.4784, 0.8876, 0.5602], ["B", 0.8905, 0.5412, 0.6106], ["N", 0.0121, 0.4922, 0.7942], ["Si", 0.141, 0.1342, 0.738], ["N", 0.5849, 0.7784, 0.6209], ["N", 0.7324, 0.9195, 0.9364], ["N", 0.7035, 0.0714, 0.7874], ["N", 0.6257, 0.6968, 0.9161], ["B", 0.2637, 0.3023, 0.7728], ["Si", 0.8292, 0.3615, 0.5638], ["B", 0.9803, 0.1907, 0.8048], ["B", 0.7537, 0.1298, 0.8218], ["B", 0.0742, 0.6242, 0.639], ["Si", 0.0606, 0.7432, 0.7024], ["N", 0.1669, 0.4341, 0.6868], ["N", 0.4977, 0.8961, 0.9074], ["N", 0.4691, 0.2921, 0.9411], ["O", 0.3796, 0.1151, 0.6111], ["Si", 0.6716, 0.3386, 0.6375], ["N", 0.9831, 0.6025, 0.862], ["O", 0.1303, 0.5997, 0.9987], ["Si", 0.3812, 0.1252, 0.7503], ["N", 0.0337, 0.7114, 0.8116], ["N", 0.0325, 0.2301, 0.8904], ["Si", 0.956, 0.5096, 0.7468], ["Si", 0.1308, 0.1971, 0.9277], ["Si", 0.0301, 0.1507, 0.6477], ["N", 0.1779, 0.5988, 0.4706], ["O", 0.5999, 0.8606, 0.7804], ["B", 0.8012, 0.2197, 0.5039], ["B", 0.5647, 0.1038, 0.8621], ["B", 0.9509, 0.0246, 0.7679], ["O", 0.2892, 0.0135, 0.6706], ["B", 0.2295, 0.9721, 0.9114], ["N", 0.727, 0.9702, 0.6021], ["Si", 0.6471, 0.9044, 0.6389], ["B", 0.8377, 0.9543, 0.9189], ["O", 0.2684, 0.1886, 0.917], ["Si", 0.6678, 0.6273, 0.8723], ["Si", 0.6664, 0.5233, 0.5795], ["N", 0.918, 0.4749, 0.5741], ["N", 0.3124, 0.3914, 0.5009], ["N", 0.3033, 0.2844, 0.6611], ["Si", 0.0631, 0.8292, 0.7847], ["O", 0.1394, 0.3482, 0.9425], ["N", 0.2907, 0.9539, 0.8734], ["O", 0.4732, 0.0324, 0.7647], ["N", 0.5271, 0.0071, 0.8393], ["B", 0.9994, 0.594, 0.8186], ["B", 0.9949, 0.7973, 0.6273], ["N", 0.7749, 0.5969, 0.6095], ["N", 0.9647, 0.4636, 0.4924], ["N", 0.0386, 0.6148, 0.7281], ["N", 0.389, 0.5621, 0.522], ["Si", 0.2411, 0.8984, 0.7547], ["N", 0.2188, 0.3901, 0.7989], ["N", 0.1682, 0.7362, 0.8745], ["N", 0.4722, 0.6574, 0.7879], ["N", 0.8754, 0.1574, 0.8285], ["B", 0.7483, 0.4158, 0.9021], ["B", 0.1015, 0.4415, 0.9147], ["Si", 0.6045, 0.7283, 0.7927], ["B", 0.4248, 0.4483, 0.508], ["Si", 0.5131, 0.6275, 0.9418], ["B", 0.5384, 0.1824, 0.9345], ["O", 0.4605, 0.4316, 0.6863], ["O", 0.9326, 0.0616, 0.633], ["N", 0.0979, 0.0973, 0.6906], ["O", 0.3605, 0.3331, 0.8651], ["O", 0.3548, 0.2331, 0.782], ["B", 0.8884, 0.759, 0.5165], ["N", 0.6698, 0.164, 0.8543], ["Si", 0.6901, 0.6916, 0.6417], ["N", 0.1552, 0.2336, 0.507], ["B", 0.2266, 0.3269, 0.6943], ["Si", 0.5792, 0.9943, 0.7917], ["N", 0.0323, 0.0623, 0.4874], ["O", 0.4459, 0.9583, 0.4854]]}, "definitions": "The barrier for holes is the channel's valence edge less the insulator's, and that for electrons is the insulator's conduction edge less the channel's. By our own rule, the glass's valence edge passes over one filled level for every 20 anions, which in oxides usually puts it 0.2 to 0.7 eV under the highest, and with nitrogen can put it further. Its conduction edge passes over up to as many empty levels that are spread over fewer than ten atoms.", "notes_on_the_results": {"why_null": "Most of this design's stacks have no gap, so charge can cross their interfaces and pin the line-up. The mean barriers are left null, as are those of each stack with no gap."}, "run_times": ["r²SCAN and HSE06 on the channel's crystal in our DFT code (8 atoms): 279 s on 16 vCPUs (AMD EPYC).", "melt, quench and vibrations of the glass with PET-MAD, 6 runs (138 atoms): 3,521 to 3,657 s each on 4 vCPUs (AMD EPYC).", "r²SCAN relaxation of the glass in our DFT code, with no result, 2 runs: 239 to 408 s each on 16 vCPUs (AMD EPYC, Intel Xeon).", "r²SCAN relaxation of the glass in our DFT code, 4 runs (138 atoms): 131 to 384 s each on 16 vCPUs (AMD EPYC, Intel Xeon).", "levels of the glass in our DFT code, once with HSE06 and twice with dielectric-dependent PBE0, 4 runs (138 atoms): 196 to 480 s each on 16 vCPUs (AMD EPYC, Intel Xeon).", "melt and quench of the insulator on the channel with PET-MAD, 10 runs (290 atoms): 763 to 4,277 s each on 16 vCPUs (AMD EPYC, Intel Xeon).", "r²SCAN relaxation of the stack in our DFT code, 10 runs (290 atoms): 291 to 980 s each on 16 vCPUs (AMD EPYC, Intel Xeon)."]}